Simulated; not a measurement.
{"formula": "Y3HfRu4", "space_group": "R-3m", "property": "electric field gradients and quadrupole couplings", "method": {"name": "r²SCAN", "program": "dft", "known_error": "In our tests on 74 crystals, 83 quadrupole couplings of various elements lay typically 10% from the measured ones, and within 25% four times in five, though small ones can be far off."}, "notes": ["The gradients are for atoms at rest. Vzz is the tensor's principal value of largest size. A coupling is the size of eQVzz/h, for the isotope's tabulated quadrupole moment Q (Stone, IAEA, INDC(NDS)-0833, 2021). A site's number counts its element's sites in the structure's order.", "Spin–orbit coupling is left out, which can move the gradients at and beside Hf. In our tests it moved some heavy elements' by next to nothing, and Bi's in Bi₂Se₃ by over half."], "caution": "Some of these results are doubtful; see the notes after them.", "values": {"sites": {"Y1": {"Vzz_1e21_V_per_m2": -0.11, "asymmetry": 0.0}, "Y2": {"Vzz_1e21_V_per_m2": -0.03}, "Hf": {"Vzz_1e21_V_per_m2": -1.14, "asymmetry": 0.0, "Vzz_axis": "along c (towards a neighbouring Ru)", "isotope": "177Hf", "quadrupole_coupling_size_MHz": 92.6, "highest_NQR_line_MHz": 19.8}, "Ru1": {"Vzz_1e21_V_per_m2": 2.17, "asymmetry": 0.0, "isotope": "101Ru", "quadrupole_coupling_size_MHz": 24.2, "highest_NQR_line_MHz": 7.25}, "Ru2": {"Vzz_1e21_V_per_m2": -1.96, "asymmetry": 0.0, "isotope": "101Ru", "quadrupole_coupling_size_MHz": 21.8, "highest_NQR_line_MHz": 6.55}}}, "structure": {"cell": {"a": 4.725, "c": 23.246}, "sites": [["Y", "3a", 0, 0, 0], ["Y", "6c", 0, 0, 0.2491], ["Hf", "3b", 0, 0, 0.5], ["Ru", "6c", 0, 0, 0.1287], ["Ru", "6c", 0, 0, 0.3796]], "relaxed_in": "r²SCAN", "starting_structure": "a guess, made by putting other elements into a known structure and scaling its cell"}, "ground_state": {"method": "r²SCAN", "program": "dft", "energy_above_hull_meV_per_atom": 40, "magnetic_order": "none"}, "notes_on_the_results": {"notes": ["At Hf, a coarser mesh of k-points changes the gradient by 9%.", "At Y1, Y2, Ru1 and Ru2, a coarser mesh of k-points may change the gradient by up to a quarter, or by 0.04 × 10²¹ V/m² where it is small.", "At Y2 the asymmetry comes out as 0.00. Only Vzz is given as a value, and it shows only that the gradient is near zero, since in a metal so small a one may be mostly the k-mesh's noise."]}, "run_times": {"this_property": ["r²SCAN single point with electric field gradients, 2 runs (8 atoms): 11 s (1,372 k-points) and 21 s (2,916 k-points) on 16 vCPUs."]}}